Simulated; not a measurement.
{"formula": "Sc2Mo3Ge4", "space_group": "Pnma", "property": "electric field gradients and quadrupole couplings", "method": {"name": "r²SCAN", "program": "dft", "known_error": "In our tests on 74 crystals, 83 quadrupole couplings of various elements lay typically 10% from the measured ones, and within 25% four times in five, though small ones can be far off."}, "notes": ["The gradients are for atoms at rest. Vzz is the tensor's principal value of largest size. A coupling is the size of eQVzz/h, for the isotope's tabulated quadrupole moment Q (Stone, IAEA, INDC(NDS)-0833, 2021). A site's number counts its element's sites in the structure's order."], "caution": "Some of these results are doubtful; see the notes after them.", "values": {"sites": {"Sc": {"Vzz_1e21_V_per_m2": -0.51, "asymmetry": 0.54, "Vzz_axis": "at 35° to its shortest bond (to Ge)", "isotope": "45Sc", "quadrupole_coupling_size_MHz": 2.72, "highest_NQR_line_MHz": 0.564}, "Mo1": {"Vzz_1e21_V_per_m2": 2.76, "asymmetry": 0.51, "isotope": "95Mo", "quadrupole_coupling_size_MHz": 1.47, "highest_NQR_line_MHz": 0.421}, "Mo2": {"Vzz_1e21_V_per_m2": -5.16, "asymmetry": 0.7, "isotope": "95Mo", "quadrupole_coupling_size_MHz": 2.74, "highest_NQR_line_MHz": 0.763}, "Ge1": {"Vzz_1e21_V_per_m2": 6.62, "asymmetry": 0.63, "isotope": "73Ge", "quadrupole_coupling_size_MHz": 31.4, "highest_NQR_line_MHz": 5.06}, "Ge2": {"Vzz_1e21_V_per_m2": 9.43, "asymmetry": 0.84, "isotope": "73Ge", "quadrupole_coupling_size_MHz": 44.7, "highest_NQR_line_MHz": 7.01}, "Ge3": {"Vzz_1e21_V_per_m2": 7.57, "asymmetry": 0.98, "isotope": "73Ge", "quadrupole_coupling_size_MHz": 35.9, "highest_NQR_line_MHz": 5.48}}}, "structure": {"cell": {"a": 6.688, "b": 12.852, "c": 6.897}, "sites": [["Sc", "8d", 0.0105, 0.0905, 0.1734], ["Mo", "4c", 0.1634, 0.25, 0.5029], ["Mo", "8d", 0.1702, 0.6256, 0.343], ["Ge", "4c", 0.0292, 0.25, 0.8779], ["Ge", "4c", 0.3072, 0.25, 0.1524], ["Ge", "8d", 0.1757, 0.0456, 0.5418]], "relaxed_in": "r²SCAN", "starting_structure": "a calculated one from the Materials Project"}, "ground_state": {"method": "r²SCAN", "program": "dft", "energy_above_hull_meV_per_atom": 0, "magnetic_order": "none"}, "notes_on_the_results": {"notes": ["At Mo1, Mo2, Ge1, Ge2 and Ge3, a coarser mesh of k-points may change the gradient by up to a quarter, or by 0.04 × 10²¹ V/m² where it is small.", "Where the asymmetry is near 1, Vzz's sign and axis say little."]}, "run_times": {"this_property": ["r²SCAN single point with electric field gradients, 2 runs (36 atoms): 34 s (100 k-points) and 49 s (180 k-points) on 16 vCPUs (AMD EPYC)."]}}